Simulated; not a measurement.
{"formula": "SrAl2SiO6", "space_group": "C2/c", "property": "electric field gradients and quadrupole couplings", "method": {"name": "r²SCAN", "program": "dft", "known_error": "In our tests on 74 crystals, 83 quadrupole couplings of various elements lay typically 10% from the measured ones, and within 25% four times in five, though small ones can be far off."}, "notes": ["The gradients are for atoms at rest. Vzz is the tensor's principal value of largest size. A coupling is the size of eQVzz/h, for the isotope's tabulated quadrupole moment Q (Stone, IAEA, INDC(NDS)-0833, 2021). A site's number counts its element's sites in the structure's order.", "The remaining notes are on the crystal's structure and ground state.", "The gap in r²SCAN is typically 20 to 30% too narrow, by our tests."], "caution": "Some of these results are doubtful; see the notes after them.", "structure": {"cell": {"a": 10.751, "b": 9.126, "c": 6.198, "beta": 120.54}, "sites": [["Sr", "4e", 0, 0.1914, 0.25], ["Al", "8f", 0.2052, 0.4381, 0.1549], ["Si", "4e", 0, 0.809, 0.25], ["O", "8f", 0.0997, 0.2836, 0.0001], ["O", "8f", 0.1047, 0.0913, 0.6925], ["O", "8f", 0.1773, 0.4396, 0.4146]], "relaxed_in": "r²SCAN", "starting_structure": "a calculated one from the Alexandria database"}, "values": {"sites": {"Sr": {"Vzz_1e21_V_per_m2": -10.9, "asymmetry": 0.47, "isotope": "87Sr", "quadrupole_coupling_size_MHz": 80.3, "highest_NQR_line_MHz": 13.1}, "Al": {"Vzz_1e21_V_per_m2": -3.2, "asymmetry": 0.78, "Vzz_axis": "at 21° to its shortest bond (to O)", "isotope": "27Al", "quadrupole_coupling_size_MHz": 11.4, "highest_NQR_line_MHz": 3.12}, "Si": {"Vzz_1e21_V_per_m2": 0.97, "asymmetry": 0.83}, "O1": {"Vzz_1e21_V_per_m2": 6.02, "asymmetry": 0.19, "isotope": "17O", "quadrupole_coupling_size_MHz": 3.73, "highest_NQR_line_MHz": 1.11}, "O2": {"Vzz_1e21_V_per_m2": 5.68, "asymmetry": 0.25, "isotope": "17O", "quadrupole_coupling_size_MHz": 3.52, "highest_NQR_line_MHz": 1.04}, "O3": {"Vzz_1e21_V_per_m2": 5.18, "asymmetry": 0.59, "isotope": "17O", "quadrupole_coupling_size_MHz": 3.21, "highest_NQR_line_MHz": 0.908}}}, "ground_state": {"method": "r²SCAN", "program": "dft", "energy_above_hull_meV_per_atom": 72, "magnetic_order": "none"}, "notes_on_the_results": {"notes": ["By Löwdin's projections, Al's p orbital along the axis of Vzz holds 0.42 electrons, and the two across it 0.38 each on average. These counts move charge from anions to cations, so they compare only between sites with like neighbours, and to about 0.03 electron. In our tests an imbalance of under 0.2 electron followed the gradient poorly.", "Where the asymmetry is near 1, Vzz's sign and axis say little."]}, "run_times": {"this_property": ["r²SCAN single point with electric field gradients (20 atoms, 144 k-points): 6 s on 16 vCPUs (AMD EPYC).", "r²SCAN single point (20 atoms, 144 k-points): 9 s on 16 vCPUs (AMD EPYC).", "Together these used 4.0 vCPU-minutes."]}}